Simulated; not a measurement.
{"formula": "C5H11O6P", "space_group": "P-1", "property": "Bader charges", "method": {"name": "r²SCAN+rVV10, with Bader's analysis of the density", "program": "our DFT code", "known_error": "In our tests on over 100 crystals, our DFT code's and VASP's mean charges of an element differed by 0.01 e in the median, and by about 0.3 e at most, in perchlorates, where our DFT code's match a calculation with all the electrons."}, "notes": ["Sites are numbered by element in the order of the structure's list, and are given only where an element's atoms differ by 0.05 e or more.", "A Bader charge is not an oxidation state: in a salt it's usually smaller, and in an alloy it also counts how the atoms share the space.", "Our own script averages the atoms' charges, and gives any maximum of the density on a bond between two like atoms of a non-metal or metalloid to those atoms.", "The remaining notes are on the crystal's structure and ground state.", "In a crystal of molecules, the gap in r²SCAN+rVV10 was typically 35 to 45% narrower than by G₀W₀ in our tests."], "structure": {"cell": {"a": 6.725, "b": 6.943, "c": 8.868, "alpha": 89.44, "beta": 77.58, "gamma": 80.36}, "sites": [["C", "2i", 0.0417, 0.3705, 0.248], ["C", "2i", 0.0508, 0.2172, 0.3725], ["C", "2i", 0.181, 0.5272, 0.7406], ["C", "2i", 0.2126, 0.6444, 0.1719], ["C", "2i", 0.3027, 0.167, 0.0641], ["H", "2i", 0.005, 0.7117, 0.5133], ["H", "2i", 0.0746, 0.7469, 0.1608], ["H", "2i", 0.1905, 0.4298, 0.8365], ["H", "2i", 0.2079, 0.1396, 0.3622], ["H", "2i", 0.2397, 0.4479, 0.63], ["H", "2i", 0.2887, 0.5776, 0.0588], ["H", "2i", 0.295, 0.0277, 0.1215], ["H", "2i", 0.3175, 0.7221, 0.2152], ["H", "2i", 0.3408, 0.1395, 0.9399], ["H", "2i", 0.4208, 0.2356, 0.0996], ["H", "2i", 0.4852, 0.8532, 0.4072], ["P", "2i", 0.3097, 0.8474, 0.6434], ["O", "2i", 0.0743, 0.9268, 0.6474], ["O", "2i", 0.1061, 0.2916, 0.0974], ["O", "2i", 0.1663, 0.4996, 0.2837], ["O", "2i", 0.3122, 0.6699, 0.7544], ["O", "2i", 0.4067, 0.0043, 0.6946], ["O", "2i", 0.4121, 0.759, 0.4792]], "relaxed_in": "r²SCAN+rVV10", "starting_structure": "a measured one from the Crystallography Open Database"}, "values": {"mean_charges_e": {"C": 0.57, "H": 0.12, "P": 3.87, "O": -1.33}, "charges_of_unlike_sites_e": {"C1": 1.09, "C2": 0.43, "C3": 0.42, "C4": 0.46, "C5": 0.44, "H1": 0.09, "H2": 0.04, "H3": 0.09, "H4": 0.08, "H5": 0.08, "H6": 0.04, "H7": 0.02, "H8": 0.04, "H9": 0.07, "H10": 0.05, "H11": 0.68, "O1": -1.37, "O2": -1.13, "O3": -1.12, "O4": -1.37, "O5": -1.53, "O6": -1.48}, "mean_basin_volumes_Å3": {"C": 7.3, "H": 5.8, "P": 2.9, "O": 15.5}}, "ground_state": {"method": "r²SCAN+rVV10", "program": "our DFT code", "energy_above_hull_meV_per_atom": 203, "magnetic_order": "none"}, "run_times": {"this_property": ["Our DFT code, r²SCAN+rVV10 single point with Bader charges (46 atoms, 120 k-points): 34 s on 16 vCPUs (AMD EPYC)."]}}